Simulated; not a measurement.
{"material": "amorphous Cu₅₂Zr₄₈", "family": "amorphous metals", "design": {"base": "Cu", "second": "Zr", "second_percent": 48, "third": null, "third_percent": 0, "fourth": null, "fourth_percent": 0}, "nominal_atomic_percent": {"Cu": 52.0, "Zr": 48.0}, "method": "One cell of this glass, which learned potentials quenched from the melt and DFT then relaxed. One cell's values scatter about the glass's. So fast a quench leaves more disorder than a real glass has, and the composition may really crystallise or unmix. VASP then calculated the cells in r²SCAN at one k-point, without spin. A cell counts as relaxed if no force is over 0.15 eV/Å. For the moduli, our DFT code relaxed the atoms of this cell further, to a tolerance of 0.01 eV/Å, in r²SCAN at one k-point, at VASP's volume and with spin treated as in VASP. No atom moved by more than 0.07 Å. Our DFT code then relaxed the atoms again under each of six strains, at ±1%. A cell gives no moduli if an atom then moves by over 0.15 Å. One k-point is coarse for a metal, so a finer mesh could move the moduli either way. The moduli are Voigt's averages, an upper bound. Neighbours are counted within the mean of their solid-angle shells, and their means are over the atoms. The mean bond length averages each kind of bond's median. The formation energy is from the elements' crystals and molecules, whose runs had their own cutoff and k-meshes, with no correction.", "check_against_measurements": {"summary": "Against measurements on amorphous metals, this method's mean error, and its root-mean-square error in a change, were: density 3% high and 9% (31 cases); Young's modulus 9% low and 17% (58 cases, and 2 with no value). Over amorphous materials of all sorts, they were 1% high and 2% for 50 bond lengths, and 1% high and 13% for 53 coordination numbers. No formation energy or thermal conductivity was compared. Magnetisations were compared almost only for alloys rich in Fe, Co and Ni. The spins start parallel, so a dilute alloy can keep a moment here and really be no ferromagnet, as Co₄₅Y₅₅ did, with 0.12 T. Moduli for which DFT relaxed the atoms under strain, as here, weren't compared with measurements. In those that were, a learned potential proposed how the atoms shift, which relaxes them less fully, and so gives stiffer values. So this record's method is probably further below measured moduli, on average, than that comparison shows.", "properties": {"density": {"bar": "missed, with an error in a change of 9%, against a bar of 5.5% and 80% for predicting no change", "least_change_taken_as_resolved": "10%"}, "Young's modulus": {"bar": "unchecked", "least_change_taken_as_resolved": "22%"}}}, "atoms_in_the_cell": {"Cu": 52, "Zr": 48}, "density_g_per_cm3": 7.445, "youngs_modulus_gpa": 69.757, "mean_coordination": 11.96, "mean_bond_length_angstrom": 2.887, "formation_energy_ev_per_atom": -0.056, "bulk_modulus_gpa": 120.113, "shear_modulus_gpa": 24.856, "failures": [], "structure_from_the_learned_potential": {"cubic_cell_side_angstrom": 11.981, "positions_angstrom": {"Cu": [[0.859, 2.444, 4.155], [2.862, 4.799, 9.947], [9.423, 8.296, 10.821], [8.289, 4.813, 1.762], [7.062, 1.085, 1.462], [10.941, 0.113, 0.835], [2.297, 8.179, 0.244], [1.564, 6.713, 9.409], [6.76, 5.714, 10.951], [0.981, 4.41, 8.141], [0.065, 2.068, 8.467], [0.9, 5.185, 3.469], [10.528, 1.582, 10.457], [2.816, 10.366, 7.508], [1.702, 3.394, 2.044], [1.757, 5.514, 0.615], [9.673, 7.862, 6.391], [2.004, 6.38, 5.218], [1.227, 8.462, 4.221], [10.826, 2.273, 2.797], [4.742, 6.172, 4.85], [6.587, 0.372, 8.864], [2.099, 9.531, 2.242], [2.5, 2.616, 9.078], [7.341, 2.384, 7.739], [8.154, 9.814, 6.935], [0.585, 7.287, 2.064], [8.976, 5.572, 6.628], [3.869, 4.508, 1.696], [4.462, 2.476, 7.17], [5.771, 8.135, 3.477], [4.586, 8.63, 1.163], [7.595, 4.757, 8.739], [6.187, 10.067, 5.145], [8.75, 3.33, 5.89], [4.216, 8.836, 10.53], [0.882, 10.329, 0.312], [5.631, 1.248, 11.333], [9.983, 4.365, 3.872], [6.213, 6.439, 1.581], [3.311, 8.037, 8.265], [5.82, 10.806, 10.723], [9.169, 9.922, 0.857], [5.7, 4.38, 3.288], [5.354, 2.145, 4.84], [7.918, 2.514, 10.192], [10.425, 9.254, 8.339], [6.391, 0.14, 3.698], [0.045, 2.349, 0.549], [3.033, 1.15, 4.286], [8.109, 10.072, 9.454], [11.639, 0.164, 3.637]], "Zr": [[7.774, 2.674, 3.558], [6.652, 7.557, 6.174], [9.295, 2.517, 0.616], [1.583, 0.618, 1.984], [4.121, 6.286, 11.601], [0.756, 8.297, 6.948], [11.0, 6.353, 8.543], [10.519, 10.368, 5.658], [11.774, 7.295, 11.518], [1.106, 0.618, 10.676], [9.432, 0.235, 8.354], [8.475, 9.114, 3.993], [9.865, 3.436, 8.369], [3.075, 2.707, 11.783], [9.109, 11.938, 2.95], [10.779, 10.529, 10.624], [11.149, 4.858, 1.525], [6.613, 10.311, 1.685], [4.533, 11.951, 6.192], [0.22, 4.128, 10.569], [6.757, 8.33, 11.339], [6.212, 3.698, 0.572], [4.616, 1.635, 2.195], [11.337, 9.689, 2.465], [4.141, 10.611, 3.338], [1.899, 2.017, 6.604], [11.739, 4.524, 5.883], [8.219, 7.444, 8.684], [5.416, 6.576, 8.847], [3.195, 6.969, 2.755], [8.099, 11.978, 11.298], [3.228, 3.916, 4.381], [10.689, 1.522, 5.687], [7.777, 5.995, 4.088], [5.668, 9.704, 8.251], [6.199, 4.358, 6.31], [5.329, 3.387, 9.474], [7.719, 0.356, 5.931], [1.536, 10.939, 5.073], [0.394, 11.433, 7.896], [1.708, 9.501, 9.848], [9.116, 7.361, 1.486], [3.61, 11.066, 0.226], [3.262, 5.285, 7.283], [3.714, 8.598, 5.693], [9.362, 5.288, 10.986], [3.82, 0.277, 9.264], [10.888, 7.077, 4.224]]}}, "structure_relaxed_by_dft": {"cubic_cell_side_angstrom": 11.967, "positions_angstrom": {"Cu": [[0.673, 2.605, 4.061], [3.095, 4.681, 9.774], [9.428, 8.309, 10.919], [8.121, 4.824, 1.637], [7.026, 1.172, 1.457], [10.887, 0.155, 0.858], [2.266, 8.222, 0.267], [1.677, 6.605, 9.39], [6.915, 5.909, 11.153], [1.035, 4.373, 8.02], [0.057, 2.002, 8.512], [0.876, 5.163, 3.429], [10.53, 1.547, 10.486], [2.871, 10.235, 7.519], [1.711, 3.382, 1.975], [1.763, 5.552, 0.727], [9.718, 7.814, 6.425], [1.92, 6.344, 5.2], [1.236, 8.428, 4.196], [10.708, 2.188, 2.698], [4.818, 6.127, 4.789], [6.59, 0.378, 8.803], [2.116, 9.548, 2.268], [2.491, 2.508, 8.941], [7.553, 2.345, 7.606], [8.215, 9.738, 6.964], [0.532, 7.315, 2.056], [8.84, 5.636, 6.878], [3.867, 4.514, 1.658], [4.114, 2.648, 6.929], [5.749, 8.123, 3.512], [4.536, 8.639, 1.221], [7.552, 4.625, 8.927], [6.208, 10.028, 5.254], [8.808, 3.56, 5.778], [4.206, 8.872, 10.508], [0.925, 10.379, 0.335], [5.554, 1.187, 11.355], [9.999, 4.335, 3.738], [6.105, 6.471, 1.606], [3.403, 7.966, 8.298], [5.789, 10.824, 10.642], [9.111, 9.918, 0.919], [5.698, 4.409, 3.209], [5.335, 2.205, 4.798], [7.951, 2.383, 10.077], [10.47, 9.238, 8.386], [6.385, 0.202, 3.78], [11.956, 2.357, 0.504], [2.991, 1.147, 4.316], [8.103, 10.068, 9.46], [11.633, 0.206, 3.818]], "Zr": [[7.727, 2.708, 3.537], [6.72, 7.451, 6.252], [9.164, 2.57, 0.525], [1.515, 0.64, 2.03], [4.008, 6.349, 11.525], [0.787, 8.239, 6.903], [11.054, 6.385, 8.538], [10.555, 10.373, 5.663], [11.791, 7.264, 11.489], [1.157, 0.647, 10.649], [9.475, 0.178, 8.429], [8.445, 9.068, 3.949], [9.925, 3.447, 8.351], [3.112, 2.756, 11.718], [9.093, 0.011, 2.987], [10.794, 10.532, 10.679], [11.137, 4.848, 1.472], [6.525, 10.441, 1.755], [4.535, 0.086, 6.235], [0.396, 4.154, 10.528], [6.731, 8.455, 11.488], [6.099, 3.716, 0.357], [4.557, 1.615, 2.183], [11.308, 9.749, 2.492], [4.197, 10.571, 3.419], [1.605, 1.967, 6.452], [11.593, 4.603, 5.851], [8.233, 7.442, 8.844], [5.501, 6.421, 8.928], [3.143, 6.926, 2.776], [8.048, 11.902, 11.331], [3.199, 3.9, 4.309], [10.506, 1.597, 5.749], [7.85, 5.964, 4.124], [5.696, 9.653, 8.254], [6.214, 4.334, 6.31], [5.348, 3.055, 9.243], [7.761, 0.283, 5.957], [1.616, 10.844, 5.059], [0.456, 11.348, 7.914], [1.656, 9.429, 9.814], [9.138, 7.282, 1.519], [3.654, 11.068, 0.244], [3.323, 5.432, 7.156], [3.787, 8.505, 5.693], [9.472, 5.243, 10.935], [3.726, 0.157, 9.197], [10.861, 7.12, 4.182]]}}, "run_times": ["tight r²SCAN relaxation in our DFT code, 6 runs (100 atoms): 42 to 70 s each on 16 vCPUs (AMD EPYC, Intel Xeon).", "r²SCAN relaxations in our DFT code at a strain of each sign, 23 runs (100 atoms): 76 to 265 s each on 16 vCPUs (AMD EPYC, Intel Xeon)."]}